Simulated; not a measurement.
{"formula": "AgInF4", "space_group": "P2_1/c", "property": "Seebeck coefficient against doping and temperature", "of": {"carriers": "holes"}, "method": {"name": "Boltzmann equation at a constant relaxation time, on HSE06's bands with spin–orbit coupling, as our own script fitted them to its levels and r²SCAN's", "program": "Our DFT code and BoltzTraP2 26.3.1", "known_error": "In our only tests with gaps over 1 eV in r²SCAN, on three oxides and TiCoSb, whose gaps reach 2.2 eV, it fell short of all 14 measured coefficients, typically by a third."}, "notes": ["BoltzTraP2 interpolated the bands from 157 k-points that symmetry leaves distinct, and misses further points near the edges by about 1 meV.", "Each mass is that of one parabolic band with as many holes and the same conductivity or Seebeck coefficient.", "While one sign of carrier conducts, the coefficient depends on how the relaxation time changes with energy, and not on its length. The second set of values has scattering in proportion to the density of states, which in doped crystals missed measurements by more, nearly always falling short, and sometimes had the wrong sign.", "Doping only moves the Fermi level in the static crystal's bands, which is crude at 10²¹ per cm³. Phonon drag and polarons are left out, and whether the crystal can be so doped or so heated isn't calculated.", "The remaining notes are on the crystal's structure and ground state.", "r²SCAN puts Cu's and Ag's filled d levels too high, so such a compound's gap is typically 1 to 2 eV too narrow, and can close."], "caution": "Some of these results are doubtful; see the notes after them.", "values": {"net_doping_per_cm3": [1e+18, 1e+19, 1e+20, 1e+21], "seebeck_coefficient_microvolt_per_K": {"300 K": [705, 507, 310, 125], "600 K": [771, 572, 374, 178], "900 K": [799, 601, 402, 203]}, "seebeck_coefficient_with_scattering_by_density_of_states_microvolt_per_K": {"300 K": [660, 462, 268, 97], "600 K": [736, 538, 340, 147], "900 K": [771, 572, 374, 176]}, "seebeck_coefficient_by_axis_microvolt_per_K": {"best conducting": {"300 K": [709, 511, 314, 125], "600 K": [768, 569, 371, 172], "900 K": [793, 595, 396, 196]}, "second": {"300 K": [706, 507, 310, 127], "600 K": [776, 578, 380, 185], "900 K": [806, 608, 410, 211]}, "third": {"300 K": [637, 439, 241, 61], "600 K": [737, 539, 342, 167], "900 K": [799, 601, 404, 216]}}, "conductivity_over_relaxation_time_1e18_per_ohm_m_s": {"300 K": [0.0057, 0.057, 0.57, 5.1], "600 K": [0.0046, 0.046, 0.45, 4.2], "900 K": [0.0036, 0.036, 0.35, 3.3]}, "conductivity_over_relaxation_time_by_axis_1e18_per_ohm_m_s": {"best conducting": {"300 K": [0.0092, 0.091, 0.91, 8.4], "600 K": [0.0073, 0.073, 0.73, 6.7], "900 K": [0.0056, 0.056, 0.55, 5.1]}, "second": {"300 K": [0.0075, 0.075, 0.74, 6.7], "600 K": [0.0061, 0.061, 0.61, 5.7], "900 K": [0.0049, 0.049, 0.49, 4.5]}, "third": {"300 K": [0.00061, 0.006, 0.056, 0.3], "600 K": [0.00031, 0.0031, 0.03, 0.23], "900 K": [0.00022, 0.0022, 0.022, 0.19]}}, "fermi_level_below_the_valence_band_top_eV": {"300 K": [-0.15, -0.09, -0.03, 0.05], "600 K": [-0.36, -0.24, -0.12, 0.02], "900 K": [-0.58, -0.4, -0.22, -0.03]}, "conductivity_mass_in_electron_masses": {"300 K": [4.9, 4.9, 5.0, 5.5], "600 K": [6.2, 6.2, 6.2, 6.7], "900 K": [7.9, 7.9, 8.0, 8.6]}, "seebeck_mass_in_electron_masses": {"300 K": [5.1, 5.1, 5.1, 4.7], "600 K": [4.3, 4.3, 4.3, 4.0], "900 K": [3.6, 3.6, 3.5, 3.3]}, "highest_power_factor_over_relaxation_time_1e10_W_per_m_K2_s": {"300 K": 8.6, "600 K": 13, "900 K": 14}, "doping_at_that_power_factor_per_cm3": {"300 K": 6e+20, "600 K": 9e+20, "900 K": 1e+21}, "seebeck_coefficient_at_that_power_factor_microvolt_per_K": {"300 K": 168, "600 K": 184, "900 K": 203}, "gap_of_these_bands_eV": 2.61}, "structure": {"cell": {"a": 5.882, "b": 5.336, "c": 5.649, "beta": 97.83}, "sites": [["Ag", "2a", 0, 0, 0], ["In", "2d", 0.5, 0, 0.5], ["F", "4e", 0.1866, 0.1479, 0.3856], ["F", "4e", 0.384, 0.6804, 0.2945]], "relaxed_in": "r²SCAN", "starting_structure": "a calculated one from the Open Quantum Materials Database"}, "ground_state": {"method": "r²SCAN", "program": "our DFT code", "energy_above_hull_meV_per_atom": 18, "magnetic_order": "none"}, "repeats": [{"of": "Boltzmann transport at a constant relaxation time", "report": ["VASP repeated HSE06, without spin–orbit coupling and on a coarser k-mesh, at 40 of the fit's k-points, chiefly those near the carriers' band edges. Its levels near the edges there differ from our DFT code's by up to 7 meV, and the fit was made again with those differences added. What the finer mesh and the coupling do to the bands is still our DFT code's, and is unchecked. The interpolation, the sums and what is assumed of the scattering are the same for both codes.", "The bands then have a gap of 2.60 eV.", "At the same dopings, the Seebeck coefficients in μV/K are 704, 506, 309 and 124 at 300 K; 770, 572, 374 and 178 at 600 K; 799, 601, 402 and 203 at 900 K.", "The doped conductivities over the relaxation time, in 10¹⁸/(Ω m s), are 0.0058, 0.058, 0.57 and 5.2 at 300 K; 0.0046, 0.046, 0.45 and 4.2 at 600 K; 0.0036, 0.036, 0.35 and 3.3 at 900 K."], "run_times": {"this_calculation": ["Our DFT code, HSE06 single point with band energies, 7 runs (12 atoms, 3×3×3 k-mesh): from 8 s to 12 s (both of those: bands at 6 k-points) on 16 vCPUs (AMD EPYC), summing to 66 s.", "BoltzTraP2, band interpolation and Boltzmann transport (12 atoms, 7 bands, 157 irreducible k-points): 6 s on 4 vCPUs (AMD EPYC).", "BoltzTraP2, band interpolation and search for valleys (12 atoms, 7 bands, 157 irreducible k-points): 3 s on 4 vCPUs (AMD EPYC)."]}}], "notes_on_the_results": {"notes": ["The bands are r²SCAN's, corrected by a fit to HSE06's own levels at 40 k-points. Near the edges the fit misses a point that is left out of it by about 1 meV, on average.", "The bands have a gap of 2.61 eV, against a gap of 1.16 eV in r²SCAN with spin–orbit coupling.", "Within 0.3 eV of their top, the valence bands have maxima at Γ (one valley) and at the zone-boundary point k = (0.5, 0.5, −0.5) (one valley, 0.28 eV lower). Here k is in the reciprocal axes of the conventional cell. Valleys with a barrier of under 15 meV between them count as one.", "The values without an axis are for grains of all orientations side by side. In so low a symmetry the axes are the conductivity's principal ones, which are found anew at each doping and temperature. It can conduct under 5% as well along the third as it does at best, so the coefficient there is of little use.", "The highest power factor is sought among the dopings of 10¹⁷ to 10²¹ per cm³ that give the coefficient the carriers' own sign, and leave the Fermi level within 0.5 eV of the gap. At 900 K it is still rising at one of those limits."]}, "run_times": {"this_property": ["Our DFT code, r²SCAN+SOC single point with band energies, 4 runs (12 atoms, 48 k-points): from 7 s (bands at 10 k-points) to 15 s (bands at 70 k-points) on 16 vCPUs (AMD EPYC), summing to 48 s.", "Our DFT code, HSE06+SOC single point with band energies, 2 runs (12 atoms, 3×3×3 k-mesh, light settings): 81 s (bands at 12 k-points) and 87 s (bands at 18 k-points) on 16 vCPUs (Intel Xeon).", "BoltzTraP2, band interpolation and Boltzmann transport (12 atoms, 7 bands, 157 irreducible k-points): 4 s on 4 vCPUs (AMD EPYC).", "BoltzTraP2, band interpolation and search for valleys (12 atoms, 7 bands, 157 irreducible k-points): 3 s on 4 vCPUs (AMD EPYC)."]}}